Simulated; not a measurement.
{"formula": "Ca3Ge2P4", "space_group": "P2_1/c", "property": "point defect", "of": {"defect": "As on P's site", "site": ["P", "4e", 0.4905, 0.1974, 0.7731]}, "method": {"name": "HSE06 supercell at one k-point, with the atoms held where r²SCAN left them after a search in PBEsol, and corrected for its size", "program": "VASP 6.6.1, with our DFT code for the band gap and the permittivities, and pydefect 0.10.1 for the correction"}, "notes": ["VASP then ran HSE06 on one of the defect's structures and on the perfect cell, with the atoms held. Those are the states that were stable in r²SCAN or might become so, and the hybrid hasn't tested any other charge. The valence-band top is the perfect cell's highest level, moved by r²SCAN's step from its k-point to the true top, and the gap of 1.4 eV is HSE06's by our DFT code.", "An electron that might trap itself beside it wasn't sought. Only the nearest neighbours are listed, so longer bonds may be left out."], "structure": {"cell": {"a": 7.127, "b": 17.474, "c": 7.056, "beta": 111.73}, "sites": [["Ca", "4e", 0.2157, 0.1831, 0.0117], ["Ca", "4e", 0.2571, 0.0607, 0.5115], ["Ca", "4e", 0.2622, 0.5596, 0.5043], ["Ge", "4e", 0.2092, 0.6259, 0.0303], ["Ge", "4e", 0.3187, 0.742, 0.9158], ["P", "4e", 0.0049, 0.5592, 0.7502], ["P", "4e", 0.0367, 0.6852, 0.224], ["P", "4e", 0.4905, 0.1974, 0.7731], ["P", "4e", 0.4998, 0.5661, 0.2448]], "relaxed_in": "r²SCAN", "starting_structure": "a measured one from the Crystallography Open Database"}, "values": {"host_band_gap_eV": 1.38, "stable_charges": [0], "transition_levels": []}, "ground_state": {"method": "r²SCAN", "program": "our DFT code", "energy_above_hull_meV_per_atom": 0, "magnetic_order": "none"}, "notes_on_the_results": {"notes": ["Charges from +2 to −2 were calculated, in a supercell of 108 atoms whose images lie 11.7 Å apart. There, at one mean-value k-point, away from Γ, VASP relaxed 17 defect structures with PBEsol, and then, with r²SCAN, the best at each charge that the defect held. A relaxation stops, often at its first step in the second functional, once it is predicted to gain under 4 meV more in the first or 8 meV in the second, and that gain is counted. One that runs out of steps may have up to 50 meV left. The size correction (after Kumagai and Oba) uses a static permittivity of 15.0 to 16.5 by axis. Of three sites it is on the one that is lowest at a charge of 0, by 0.01 and 0.02 eV in PBEsol. Its other charges were started only there, and on another site its levels may differ. Of the four sites that P has, only three were calculated.", "The defect is neutral at every Fermi level, with no level found in the gap. No positive state was found to be stable in the gap. No negative state was found to be stable in the gap.", "Counting from the valence-band top, the study from r²SCAN's energies, in the same gap, has no level in the gap.", "At a charge of 0, it has 2 Ge at 2.45 Å, where P had 2 Ge at 2.36 Å.", "The remaining notes are on the crystal's structure and ground state.", "At its size, the gap in r²SCAN is typically 20 to 40% too narrow, by our tests, and can be under half the real one."], "on_the_method": {"known_error": "This sort of defect wasn't checked systematically, but donors' levels deeper than 0.1 eV were 0.3 eV from measured ones on average, and anion vacancies' 0.5 eV."}}, "run_times": {"this_property": ["Our DFT code, r²SCAN single point (36 atoms, 12 k-points): 24 s on 4 vCPUs (AMD EPYC).", "Our DFT code, HSE06 single point (36 atoms, 12 k-points): 3.9 min on 32 vCPUs (AMD EPYC).", "Our DFT code, r²SCAN single point with band energies (36 atoms, 24 k-points, bands at 4 k-points): 21 s on 16 vCPUs (AMD EPYC).", "Our DFT code, r²SCAN DFPT Γ-point phonons, permittivity and Born charges with their ground state (36 atoms, 30 k-points, further k-points of its own for the field's response): 10 min on 16 vCPUs (AMD EPYC).", "pydefect, finite-size charge corrections, 14 runs: 2 to 4 s each on 4 vCPUs (AMD EPYC), summing to 41 s.", "Its runs, timed or not, include those on the perfect crystal, and the semilocal search for the defect's structures."]}}